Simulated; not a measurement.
{"formula": "ScAu2In2", "space_group": "Pmmn", "property": "plasma frequency and Fermi velocity", "method": {"name": "r²SCAN", "program": "The DFT code and BoltzTraP2 26.3.1", "known_error": "In our tests on 28 metals, its plasma frequencies missed the measured ones by 13% in the median and were mostly too high, most of all in the magnets Fe and FeSn, at 1.7 and 2.6 times the measured."}, "notes": ["BoltzTraP2 interpolated the bands from 420 irreducible k-points. The sums over the Fermi surface are at 300 K, without spin–orbit coupling. The plasma frequency is Drude's, unscreened. All electrons are taken to have one mean free path λ, which isn't calculated. Correlations that make electrons heavier are left out."], "structure": {"origin_choice": 2, "cell": {"a": 4.762, "b": 4.781, "c": 9.521}, "sites": [["Sc", "2a", 0.25, 0.25, 0.171], ["Au", "2b", 0.25, 0.75, 0.0147], ["Au", "2b", 0.25, 0.75, 0.6656], ["In", "2a", 0.25, 0.25, 0.5014], ["In", "2a", 0.25, 0.25, 0.827]], "relaxed_in": "r²SCAN", "starting_structure": "a calculated one from the Alexandria database"}, "values": {"plasma_frequency_eV": 4.17, "rms_fermi_velocity_1e5_m_per_s": 7.69, "resistivity_times_mean_free_path_1e-16_ohm_m2": 23.4, "lowest_plasma_frequency_eV": 2.02, "highest_plasma_frequency_eV": 5.19, "resistivity_times_mean_free_path_along_best_axis_1e-16_ohm_m2": 15.5, "resistivity_times_mean_free_path_along_worst_axis_1e-16_ohm_m2": 81.8}, "ground_state": {"method": "r²SCAN", "program": "dft", "energy_above_hull_meV_per_atom": 31, "magnetic_order": "none"}, "notes_on_the_results": {"notes": ["The plasma frequency is 5.19 eV along b, 4.59 along a and 2.02 along c, with a root mean square of 4.17. On their own k-mesh, these sums have 0.24 states per eV and atom at the Fermi level.", "The resistivity times λ is 15.5 × 10⁻¹⁶ Ω m² along b, 19.4 along a and 81.8 along c, with a harmonic mean of 23.4."]}, "run_times": {"this_property": ["r²SCAN single point with band energies, 5 runs (10 atoms, 196 k-points): from 10 s (bands at 165 k-points) to 24 s (bands at 320 k-points) on 16 vCPUs (AMD EPYC), summing to 83 s.", "BoltzTraP2, band interpolation and Boltzmann transport, 3 runs (10 atoms, 6 bands): from 4 s (80 irreducible k-points) to 8 s (420 irreducible k-points) on 4 vCPUs (AMD EPYC), summing to 18 s.", "Together these used 23 vCPU-minutes."]}}